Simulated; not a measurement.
{"formula": "FeSi", "space_group": "Pm-3m", "property": "Seebeck coefficient against doping and temperature", "of": {"carriers": "holes"}, "method": {"name": "Boltzmann equation at a constant relaxation time, on r²SCAN's bands with spin–orbit coupling", "program": "The DFT code and BoltzTraP2 26.3.1", "known_error": "In our tests on six undoped semimetals at 300 K, it had the wrong sign in four, and missed the measured coefficients by 9 to 177 μV/K. In later tests with the DFT code on ScAs and WSi₂, whose bands overlap by over 1 eV, it had the right signs, and missed their small coefficients by up to 7 μV/K. Our only test on a doped crystal whose bands overlap by over 0.1 eV in r²SCAN was Cu₃SbSe₄, which is really a semiconductor, and there it missed measured coefficients by up to 340 μV/K."}, "notes": ["BoltzTraP2 interpolated the bands from 629 k-points that symmetry leaves distinct, and misses further points near the edges by about 6 meV.", "Each mass is that of one parabolic band with as many holes and the same conductivity or Seebeck coefficient. Those are of the holes alone, and count the undoped crystal's own among them.", "While one sign of carrier conducts, the coefficient depends on how the relaxation time changes with energy, and not on its length. The second set of values has scattering in proportion to the density of states, which in doped crystals missed measurements by more, nearly always falling short, and sometimes had the wrong sign. Among undoped semimetals it had the measured sign in CoSi, NbP, NbAs, TaAs and ScAs, but on r²SCAN's bands not in Fe₂VAl.", "Doping only moves the Fermi level in the static crystal's bands, which is crude at 10²¹ per cm³. Phonon drag and polarons are left out, and whether the crystal can be so doped or so heated isn't calculated.", "The remaining notes are on the crystal's structure and ground state.", "r²SCAN puts the magnetic metals Cr, Fe and Co too low in energy beside many of their compounds, so one that has been made can seem unstable, most of all where that element is among its competing phases."], "caution": "Some of these results are doubtful; see the notes after them.", "values": {"net_doping_per_cm3": [1e+18, 1e+19, 1e+20, 1e+21], "seebeck_coefficient_microvolt_per_K": {"300 K": [17, 18, 20, 19], "600 K": [21, 22, 24, 32], "900 K": [22, 22, 24, 33]}, "seebeck_coefficient_with_scattering_by_density_of_states_microvolt_per_K": {"300 K": [41, 40, 35, 12], "600 K": [54, 54, 51, 29], "900 K": [57, 57, 56, 38]}, "conductivity_over_relaxation_time_1e18_per_ohm_m_s": {"300 K": [110, 110, 110, 170], "600 K": [140, 140, 140, 170], "900 K": [160, 160, 170, 190]}, "undoped_seebeck_coefficient_microvolt_per_K": {"300 K": 17, "600 K": 21, "900 K": 22}, "undoped_seebeck_coefficient_with_scattering_by_density_of_states_microvolt_per_K": {"300 K": 41, "600 K": 54, "900 K": 58}, "undoped_conductivity_over_relaxation_time_1e18_per_ohm_m_s": {"300 K": 110, "600 K": 140, "900 K": 160}, "undoped_carriers_of_each_sign_per_cm3": {"300 K": 3.1e+20, "600 K": 5.5e+20, "900 K": 8.7e+20}, "fermi_level_below_the_valence_band_top_eV": {"300 K": [0.11, 0.11, 0.12, 0.24], "600 K": [0.15, 0.15, 0.16, 0.25], "900 K": [0.19, 0.19, 0.2, 0.27]}, "conductivity_mass_in_electron_masses": {"300 K": [0.16, 0.16, 0.16, 0.19], "600 K": [0.18, 0.18, 0.18, 0.21], "900 K": [0.21, 0.21, 0.21, 0.23]}, "seebeck_mass_in_electron_masses": {"300 K": [1.5, 1.5, 1.5, 1.1], "600 K": [1.3, 1.3, 1.3, 1.1], "900 K": [1.1, 1.1, 1.1, 0.98]}, "highest_power_factor_over_relaxation_time_1e10_W_per_m_K2_s": {"300 K": 8.1, "600 K": 18, "900 K": 21}, "doping_at_that_power_factor_per_cm3": {"300 K": 4e+20, "600 K": 1e+21, "900 K": 1e+21}, "seebeck_coefficient_at_that_power_factor_microvolt_per_K": {"300 K": 24, "600 K": 32, "900 K": 33}, "overlap_of_these_bands_eV": 0.33}, "structure": {"cell": {"a": 2.727}, "sites": [["Fe", "1a", 0, 0, 0], ["Si", "1b", 0.5, 0.5, 0.5]], "relaxed_in": "r²SCAN", "starting_structure": "a calculated one from the Materials Cloud three-dimensional crystals database, as copied in the data set Massive Atomic Diversity"}, "ground_state": {"method": "r²SCAN", "program": "dft", "energy_above_hull_meV_per_atom": 7, "magnetic_order": "none"}, "notes_on_the_results": {"notes": ["The undoped crystal's own electrons and holes change the coefficient by 10 μV/K or more up to 10²¹ per cm³ at 300 K, up to 10²¹ at 600 K and up to 10²¹ at 900 K, and the second set's often at heavier doping and lower temperature too. Those values hang on the overlap, and on giving electrons and holes the same relaxation time.", "The bands have an overlap of 0.33 eV, against an overlap of 0.33 eV without spin–orbit coupling. A narrow gap or an overlap can change much with the method, and these results with it.", "Within 0.3 eV of their top, the valence bands have maxima at R (one valley, shared by 2 bands). Valleys with a barrier of under 15 meV between them count as one.", "If the real crystal has a gap, even HSE06 may leave it too narrow or closed, since the structure was relaxed without one, which can move the bonds that set it.", "The undoped values hang on the overlap, and the coefficient above all on the assumption that electrons and holes have the same relaxation time.", "The highest power factor is sought among the dopings of 10¹⁷ to 10²¹ per cm³ that give the coefficient the carriers' own sign, and leave the Fermi level within 0.5 eV of the overlap. At 600 and 900 K it is still rising at one of those limits. At 300, 600 and 900 K its coefficient is under 100 μV/K in size, so the carriers' own conduction of heat would leave a poor thermoelectric.", "The remaining notes are on the crystal's structure and ground state.", "The crystal lies 7 meV per atom above another structure of this formula, one from the Materials Project in space group P2_13."]}, "run_times": {"this_property": ["r²SCAN+SOC single point with band energies, 4 runs (2 atoms, 2,916 k-points): from 7 s (bands at 85 k-points) to 12 s (bands at 186 k-points) on 4 vCPUs, summing to 40 s.", "BoltzTraP2, band interpolation and Boltzmann transport (2 atoms, 5 bands, 629 irreducible k-points): 74 s on 4 vCPUs (AMD EPYC).", "BoltzTraP2, band interpolation and search for valleys (2 atoms, 5 bands, 629 irreducible k-points): 75 s on 4 vCPUs (AMD EPYC).", "Together these used 13 vCPU-minutes."]}}